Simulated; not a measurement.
{"formula": "TiGe2", "space_group": "P6_222", "property": "surface energy and work function", "of": {"face": "(1 0 -1 0)", "termination": "half a plane of Ti, with 2 Ge at 0.71 Å beneath it as cut"}, "method": {"name": "r²SCAN on a slab", "program": "dft", "known_error": "In our r²SCAN tests, work functions were 0.2 eV too low on average and up to 0.7 (37 faces of 16 crystals), and five elements' mean surface energies within 21% of measurement; compounds' are untested."}, "notes": ["The surface stress is rough: in our test on one face of a metal, it went from 0.8 to 1.9 N/m with the mesh and the thickness.", "The cut leaves half of one plane on each side, and a face that ends in a whole plane can have very different values.", "The cut breaks 27.0 Ti–Ge (2.67 to 2.84 Å), 21.0 Ge–Ge (2.67 to 2.84 Å) and 6.0 Ti–Ti (3.34 Å) bonds per nm², for the two new faces together.", "The slab is bare and stoichiometric. A learned potential (PET-OMat) chose its cut and starting positions, from which r²SCAN relaxed it. A reconstruction may have been missed, and no other thickness was tried."], "caution": "The crystal's structure or ground state is in some doubt; see the notes after the results.", "values": {"surface_energy_J_per_m2": 1.44, "work_function_eV": 3.98, "tensile_surface_stress_averaged_over_directions_N_per_m": 0.6, "outer_atoms_move_out_from_slab_middle_A": {"Ti": -0.36}}, "structure": {"cell": {"a": 4.918, "c": 6.782}, "sites": [["Ti", "3c", 0.5, 0, 0], ["Ge", "6i", 0.1661, 0.3322, 0]], "relaxed_in": "r²SCAN", "starting_structure": "a calculated one from the Alexandria database", "slab": {"atoms": 54, "thickness_A": 12.8, "surface_cell": {"a": 4.92, "b": 13.56, "gamma": 90.0}}}, "ground_state": {"method": "r²SCAN", "program": "dft", "energy_above_hull_meV_per_atom": 62, "magnetic_order": "none"}, "notes_on_the_results": {"notes": ["Another cut of this face gives 1.47 J/m², as the mean of its two sides.", "Another cut of this face gives 1.41 J/m², as the mean of its two sides.", "The remaining notes are on the crystal's structure and ground state.", "Another structure of this formula, one built by analogy with a form of HfGe₂, in space group Cmcm, lies 24 meV per atom below the crystal.", "Another structure of this formula, one from the Materials Project in space group Fddd, lies 14 meV per atom below the crystal."]}, "run_times": {"this_property": ["The learned potential PET-OMat, first guess at the structure, which DFT may not use (9 atoms): 10 s on 4 vCPUs (AMD EPYC).", "The learned potential PET-OMat, screening and relaxations of candidate slabs, 3 runs (at most 112 atoms): from 32 s (1 face) to 2.2 min (14 faces) on 16 vCPUs, summing to 3.7 min.", "r²SCAN relaxation in a fixed cell, 5 runs (cell with vacuum): from 26 s (18 atoms, 64 k-points, 7 steps) to 2.1 min (27 atoms, 48 k-points, 7 steps) on 16 vCPUs (AMD EPYC), summing to 6.5 min.", "r²SCAN single point, 7 runs: from 21 s (18 atoms, 121 k-points, cell with vacuum) to 74 s (45 atoms, 49 k-points, cell with vacuum) on 16 vCPUs (AMD EPYC), summing to 6.8 min.", "r²SCAN single point, 2 runs (9 atoms): 21 s (1,210 k-points) and 84 s (1,408 k-points) on 4 vCPUs (AMD EPYC).", "Together these used 4.7 vCPU-hours.", "These runs were for 5 cuts of its faces together."]}}